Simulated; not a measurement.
{"formula": "CrSO4", "space_group": "Cmcm", "property": "magnetocrystalline anisotropy and orbital moments", "method": {"name": "r²SCAN with spin–orbit coupling, in the projected form, by second variation, without the spins' canting", "program": "dft", "known_error": "Our tests hardly cover such a crystal, and so don't give its error. r²SCAN has no unique form for spins that can tilt. On 60 random magnets with small cells, in the DFT code but with older PAW data and coarser k-meshes, the spin–orbit part in its multicollinear form, which we trust less, differed from the projected form's by a median of 21%, and had the other sign for 6."}, "notes": ["These values belong to the calculated collinear order, which may well not be the real one, and another order would have others.", "Spin–orbit coupling is added to the collinear state by second variation. In r²SCAN the spin moments within atomic spheres are Cr ±3.14 μB. This calculation leaves out the U, so its moments and gap differ from the ground state's. Without spin–orbit coupling, and on a rough k-mesh, the gap is about 0.6 eV.", "The anisotropy is for 0 K, and includes the dipolar energy. We haven't tested the orbital moments against measurements.", "The remaining notes are on the crystal's structure and ground state.", "In our tests on oxides, the gap in r²SCAN with a U missed measured ones by 0.5 eV on average, and was about as often too wide as too narrow.", "r²SCAN+U can choose the wrong magnetic order, or give one to a crystal that really has none."], "caution": "Some of these results are doubtful; see the notes after them.", "structure": {"cell": {"a": 5.327, "b": 7.965, "c": 6.819}, "sites": [["Cr", "4a", 0, 0, 0], ["S", "4c", 0, 0.3466, 0.25], ["O", "8f", 0, 0.2446, 0.0705], ["O", "8g", 0.2279, 0.4549, 0.25]], "relaxed_in": "r²SCAN+U (U = 1 eV on Cr)", "starting_structure": "a calculated one from the Open Quantum Materials Database"}, "values": {"anisotropy_constant_MJ_per_m3": 0.28, "anisotropy_energy_meV_per_magnetic_atom": 0.12, "easy_axis": "a", "hard_axis": "b", "direction_is_clear_of_the_known_error": null, "orbital_moments_μB": {"spins along a": {"Cr": -0.03}, "spins along c": {"Cr": -0.026}}}, "ground_state": {"method": "r²SCAN+U", "program": "dft", "energy_above_hull_meV_per_atom": 150, "magnetic_order": "antiferromagnetic"}, "notes_on_the_results": {"notes": ["In the calculated order, spins are opposed in all of the Cr–Cr pairs at 3.41 Å and in all at 4.79 Å. The real crystal's pattern can be another.", "These values may be far off, even in sign, since it is an insulator whose Cr has 4 of one spin's d orbitals, and none of the other's, over 80% full.", "The easiest direction comes out as a. Spins along c cost 0.124 meV per magnetic atom more, and along b, the hardest, 0.472. The barrier between the first two is K = 0.276 MJ/m³. In our tests on insulators semilocal functionals have missed by as much as this K, so which direction is easiest is in some doubt.", "In meV per magnetic atom, the energy along c less that along a is made of +0.078 from spin–orbit coupling in second variation and +0.046 from the dipolar fields between the atoms (without a sample's shape). Half the change in each element's spin–orbit energy is Cr +0.076, S +0.001, O +0.001. That splits what two elements cause together equally between them, and would add up to the first part if second order were exact.", "Orbital moments are means over a site's atoms, projected on orthogonalised (Löwdin) atomic orbitals, in second variation, and positive where parallel to the atom's spin.", "The dipolar part is summed over the spin density of the run without spin–orbit coupling. It leaves out each atom's field on itself, taking an atom to be all the points that lie nearest to it. With touching spheres as the atoms, it would be +0.053 meV per magnetic atom, in place of +0.046.", "In its projected form, r²SCAN sees the spin density only along the direction that is being tested, so a tilt of the spins away from that direction has no exchange field. Symmetry lets the spins cant when they lie along some of these directions. The projected form leaves out the energy of that canting, which can exceed the whole anisotropy, and reverse its sign. Second variation in the multicollinear form, which includes canting but can also give an ion a false anisotropy, above all one of spin ½, would make the whole energy along c less that along a +0.119 meV per magnetic atom, in place of +0.124.", "The finest k-mesh has 480 points, with a smearing of 0.05 eV. The directions are compared by their free energies at that smearing. The PAW data and the cutoff, of 594 eV, are the defaults of the DFT code.", "The remaining notes are on the crystal's structure and ground state.", "Another structure of this formula, one from the Materials Project in space group Pnma, lies 18 meV per atom below the crystal.", "In rougher runs, whose k-points may differ, another magnetic order lies only 0.2 meV per Cr above the one that is given, and has a gap in r²SCAN+U that is about 0.5 eV wider."]}, "run_times": {"this_property": ["r²SCAN single point, 2 runs (24 atoms, spin-polarised): 24 s (60 k-points) and 25 s (54 k-points) on 4 vCPUs (Intel Xeon).", "NumPy and SciPy, dipolar sum over the spin density: 19 s on 4 vCPUs (Intel Xeon).", "r²SCAN single point with force-theorem magnetic anisotropy, continued from the converged state, 2 runs (24 atoms, 60 k-points, 480-point k-mesh for the non-self-consistent bands, spin-polarised): 5.3 to 7.6 min each on 4 vCPUs (Intel Xeon).", "Together these used 56 vCPU-minutes."]}}